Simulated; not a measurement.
{"formula": "Cs2LiNpI6", "space_group": "R-3m", "property": "relaxed structure and formation energy", "method": {"name": "r²SCAN+U (U = 1 eV on Np)", "program": "dft", "known_error": "On 18 oxides and halides of Np and Pu in our tests, each left out of the fit of its elements' energies, it missed measured formation enthalpies by 0.04 eV per atom on average, but, partly against estimated enthalpies, it put some halides 0.05 to 0.27 too low."}, "notes": ["A learned potential took the relaxation's first steps, and DFT finished it. No distortion of lower symmetry was looked for, except any that an order of spins or orbitals brings, so the crystal may be unstable against one.", "The values with spin–orbit coupling rest on a further run, with no atom moved and the spins started along c. All the others leave it out.", "The hull is built from a list of measured and predicted phases of these elements, in the same method. Most of those were relaxed by a learned potential and then loosely by DFT, which in a few left the potential's cell as it was.", "The energies of the metals with a U, and of O₂, F₂ and Cl₂, each have a shift that is fitted to measured formation enthalpies.", "In our tests on halides, partly against estimated enthalpies, the method favoured trivalent Np too much, by up to 0.25 eV per atom, which bears on the energy above the hull.", "A label such as Cs1 counts that element's sites, in the structure's order.", "The formation energy is relative to bcc Cs, bcc Li, Np's fitted energy and solid I₂.", "Our list of phases has no other structure of this formula, so none was compared.", "The moments on neptunium are the spins alone, without the orbital moment, which opposes the spin and is usually as large or larger. The real moments on neptunium, and their order, may be quite different, or they may vanish.", "Neptunium has no stable isotope, so this crystal is radioactive.", "The formation energy isn't corrected for spin–orbit coupling.", "In our tests on NpO₂ and PuO₂, the gap in r²SCAN+U was 0.9 to 1.4 eV too narrow (against the measured gaps in McCleskey et al., J. Appl. Phys. 113, 013515, 2013).", "r²SCAN+U can choose the wrong magnetic order, or give one to a crystal that really has none."], "caution": "Some of these results are doubtful; see the notes after them.", "values": {"formation_energy_eV_per_atom": -1.598, "energy_above_hull_meV_per_atom": 7, "band_gap_eV": 2.67, "gap_is_direct": true, "least_direct_gap_eV": 2.67, "density_g_per_cm3": 4.66, "volume_Å3_per_atom": 45.35, "magnetic_order": "ferromagnetic", "kind_of_order_is_decided_in_this_method": false, "net_moment_μB_per_formula_unit": 4.0, "band_gap_with_spin_orbit_eV": 2.61, "dimensions_of_bonding": 3, "is_polar": false, "nearest_neighbours_Å": {"Li–I": 2.97, "Np–I": 3.1, "Cs–I": 4.27}, "neighbours": {"Cs1 and Cs2": "12 I at 4.27 to 4.42 Å", "Li1": "6 I at 2.97 Å [LiI₆ octahedron]", "Li2": "6 I at 3.03 Å [LiI₆ octahedron]", "Np": "6 I (3 at 3.10 and 3 at 3.11 Å) [NpI₆ octahedron]", "I1 and I2": "1 Li at 2.97 to 3.03 Å, 1 Np at 3.10 to 3.11 Å and 4 Cs at 4.27 to 4.42 Å"}, "shortest_distances_of_other_pairs_Å": {"Li–Np": 3.65}, "lowest_mixture_of_other_formulas": [{"formula": "Cs2NpI5", "space_group": "Pnma", "share_of_atoms": 0.8, "formation_energy_eV_per_atom": -1.659, "structure_is_by_analogy": true}, {"formula": "LiI", "space_group": "P6_3mc", "share_of_atoms": 0.2, "formation_energy_eV_per_atom": -1.39, "structure_is_from": "the Materials Project"}], "energy_above_that_mixture_meV_per_atom": 7}, "structure": {"cell": {"a": 8.533, "c": 43.153}, "sites": [["Cs", "6c", 0, 0, 0.1243], ["Cs", "6c", 0, 0, 0.2927], ["Li", "3a", 0, 0, 0], ["Li", "3b", 0, 0, 0.5], ["Np", "6c", 0, 0, 0.4154], ["I", "18h", 0.1629, 0.8371, 0.0402], ["I", "18h", 0.1672, 0.8328, 0.4592]], "relaxed_in": "r²SCAN+U (U = 1 eV on Np)", "before_relaxation": {"source": "a calculated one from the Alexandria database", "space_group": "R-3m", "cell": {"a": 8.575, "c": 43.383}, "sites": [["Cs", "6c", 0, 0, 0.1228], ["Cs", "6c", 0, 0, 0.293], ["Li", "3a", 0, 0, 0], ["Li", "3b", 0, 0, 0.5], ["Np", "6c", 0, 0, 0.4153], ["I", "18h", 0.1639, 0.8361, 0.0403], ["I", "18h", 0.1652, 0.8348, 0.4589]]}}, "notes_on_the_results": {"notes": ["Another state ties with parallel spins, which are shown by convention.", "Through its 6 I, Li1 shares corners with 6 Np. Through its 6 I, Li2 shares faces with 2 Np. Through its 6 I, Np shares a face with 1 Li, and corners with 3 Li. That count leaves out Cs.", "The competing phase LiI in space group P6_3mc has its ions in tetrahedra, and isn't the usual form, which is rock salt.", "The magnetic order is undecided, since the lowest states are too close to rank with confidence. The spins lie 7.3 Å or more apart and hardly couple, so they would be paramagnetic at all but the lowest temperatures.", "Occupations of the f shells' natural orbitals, out of 1 for each spin, with U = 1 eV on Np: Np, majority 1.00 × 4, 0.04 × 2, 0.01 and minority 0.04 × 2, 0.03, 0.01 × 3, 0.00. These 5f orbitals are found without spin–orbit coupling, which would mix them, so the real states are combinations of them.", "The electrons with a U may settle in several states, and this is the lowest that a search found in this cell.", "The band gap is direct, at the zone-boundary point k = (0.5, 0, 0.5). Both edges of the gap belong to the majority spin. The valence bands are as high at a point near k = (0.33, 0.08, 0), to within 0.01 eV. Here k is in the reciprocal axes of the conventional cell."]}, "run_times": {"relaxation_and_ground_state": ["The learned potential PET-OMat, first guess at the structure, which DFT may not use (20 atoms): 8 s on 4 vCPUs (AMD EPYC).", "r²SCAN+U single point, 6 runs (20 atoms, 16 k-points, spin-polarised): from 86 s (light settings) to 4.0 min on 4 vCPUs (Intel Xeon), summing to 15 min.", "r²SCAN+U single point, 7 runs (spin-polarised, light settings): from 57 s (20 atoms, 32 k-points) to 2.2 min (40 atoms, 16 k-points) on 16 vCPUs (Intel Xeon), summing to 11 min.", "r²SCAN+U search for the lowest filling of the orbitals, 2 runs (20 atoms, 4 k-points, spin-polarised, light settings): 58 to 72 s each on 4 vCPUs (Intel Xeon).", "r²SCAN+U relaxation, 3 runs (20 atoms, spin-polarised): from 2.6 min (49 k-points, 2 steps) to 5.0 min (128 k-points, 2 steps) on 16 vCPUs (Intel Xeon), summing to 12 min.", "r²SCAN+U relaxation (40 atoms, 64 k-points, spin-polarised, 2 steps): 9.7 min on 32 vCPUs (Intel Xeon).", "r²SCAN+U single point with band energies, 3 runs (20 atoms, spin-polarised): from 45 s (16 k-points, bands at 12 k-points) to 4.8 min (128 k-points, bands at 34 k-points) on 16 vCPUs (Intel Xeon), summing to 9.0 min.", "r²SCAN+U+SOC single point with band energies (20 atoms, 16 k-points, bands at 12 k-points): 10 min on 16 vCPUs (Intel Xeon).", "Together these used 17 vCPU-hours."]}}